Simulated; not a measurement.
{"reaction": "SbCl2(OSiMe3) → SbCl2 + OSiMe3", "what": "Loss of OSiMe3 from dichloro(trimethylsiloxo)antimony as a radical, in the gas", "ligands": {"OSiMe3": "trimethylsiloxo"}, "about": "Each species is calculated as one uncharged molecule in vacuum, in its lowest form found, whatever its form in a real solid, liquid or vapour. Molecules are chosen to fill series, and some have never been made.", "series": ["Loss of OSiMe3 from MCl2(OSiMe3) as a radical, in the gas", "Loss of X from SbCl2X as a radical, in the gas", "Loss of OSiMe3 from Sb(OSiMe3)Z2 as a radical, in the gas"], "method": {"program": "The DFT code, in Gaussian basis sets, with all electrons and scalar relativity (X2C).", "structures": "Shapes, conformers and spins were searched with the learned potential OrbMol-v2. The lowest few of each spin were then relaxed in PBE0-D3(BJ), which also gave the harmonic vibrations. That used x2c-TZVPPall on C and H, and the energies' basis on other atoms.", "energies": "Single points on those structures, each with a search for lower electronic states, in x2c-TZVPPall (quadruple zeta from K on) with added diffuse functions, and with no counterpoise correction. Open shells are unrestricted, and so is a singlet where that lowers it. Each species has the spin that is lowest in ωB97M-V, which is the main method. ωB97M(2) is a double hybrid.", "CCSD(T)": "On restricted Hartree–Fock orbitals, in x2c-TZVPPall, plus MP2's change on going to x2c-QZVPPall with added diffuse functions. Hf to Hg instead have cc-pwCVTZ-PP and cc-pwCVQZ-PP, with core potentials. The valence is correlated, with any shells just under it, and the rest is frozen. It isn't extrapolated to a complete basis.", "thermal_terms": "An ideal gas at 1 bar, of rigid rotors with PBE0-D3(BJ)'s unscaled harmonic vibrations. The entropy of modes under about 100 cm⁻¹ is damped by Grimme's formula. Only one conformer counts, so entropies and free energies of floppy molecules are rough. All the methods share these terms, and the spin–orbit shift.", "charges_and_bond_orders": "Intrinsic charges and spin populations come from the DFT code's own form of intrinsic atomic orbitals, and bond orders are Wiberg–Mayer indices in similar orbitals.", "spin_orbit_coupling": "Its shift is that of self-consistent two-component PBE0, in a triple-zeta basis with spin–orbit core potentials on heavy atoms. A light degenerate radical has its first-order lowering instead, and a free F, Cl or Br atom has its hydride's shift plus that lowering (an atom's from the DFT code's built-in PBE atom)."}, "check_against_measurements": "This reaction counts as unchecked, as the check had too few cases like it. On 36 measured main-group bond enthalpies (nearly all to H, halogens or alkyls, and none of them to Ga or In), ωB97M-V is off by a mean of 10 kJ/mol (3.1%), and passes the marks that were set beforehand.", "check_of_the_search": "Of 139 random reactions that were searched again, with 2.5 times the effort and other random starts, 0 of 263 species and 2 of 32 saddles came out over 4 kJ/mol lower. The largest fall in a barrier was 41 kJ/mol (13%). The reaction enthalpies moved by a mean of 0.1 kJ/mol (0.04%). That leaves out 1 whose repeat hadn't ended.", "products_less_reactants": {"enthalpy_at_298_K_kJ_per_mol": {"ωB97M-V": 372.9, "PBE0-D3(BJ)": 362.2, "r²SCAN-D4": 357.8, "ωB97M(2)": 384.8, "CCSD(T)": 382.7}, "agreement": "The 5 values agree on its sign. They span 27 kJ/mol, or 7% of ωB97M-V's.", "its_parts_kJ_per_mol": {"ωB97M-V electronic energy": 383.1, "spin–orbit shift": -2.6, "PBE0-D3(BJ) zero-point energy": -8.2, "heating to 298 K": 0.7}, "PBE0-D3(BJ)_entropy_at_298_K_J_per_mol_K": 185, "ωB97M-V_Gibbs_energy_at_1_bar_kJ_per_mol": {"298 K": 318, "500 K": 278, "700 K": 239}, "D3(BJ)_dispersion's_part_of_PBE0's_value_kJ_per_mol": 18.6}, "the_broken_bond_in_PBE0-D3(BJ)": {"ligand": "OSiMe3", "distances_Å": {"Sb–O": 1.906}, "bond_order": 0.81, "relaxed_force_constant_N_per_m": 376, "ligand's_intrinsic_charge_e": -0.45, "ligand's_Bader_charge_e": -0.61, "electronic_energy_to_part_the_unrelaxed_fragments_kJ_per_mol": 374, "their_relaxation_afterwards_kJ_per_mol": {"the rest": -1, "the ligand": -2}}, "ceilings_on_the_rate": {"method": "A rough ceiling, as no path was searched: the equilibrium constant, times the rate at which the two products would rejoin if every collision of hard spheres 5 Å across did so, and at most kT/h. A barrier to rejoining, a change of spin or the need to line up makes the real rate lower, perhaps by powers of ten. It's the forward rate alone, in the high-pressure limit, so a small molecule at a reactor's pressure can be far slower, and a surface far faster. The rates aren't checked against measurements, and an error of 10 kJ/mol changes one 8-fold at 300 °C. The methods share their entropies, whose error can be tenfold too, and isn't in the spread.", "200 °C": {"log10_of_the_rate_per_s": {"ωB97M-V": -21.6, "PBE0-D3(BJ)": -20.4, "r²SCAN-D4": -19.9, "ωB97M(2)": -22.9, "CCSD(T)": -22.7}, "spread_across_methods_in_powers_of_ten": 3.0, "in_ωB97M-V": {"set_by": "the products' parting", "ΔH_kJ_per_mol": 371, "log10_of_the_prefactor_of_exp(−ΔH/RT)_per_s": 19.4}}, "300 °C": {"log10_of_the_rate_per_s": {"ωB97M-V": -14.4, "PBE0-D3(BJ)": -13.4, "r²SCAN-D4": -13.0, "ωB97M(2)": -15.5, "CCSD(T)": -15.3}, "spread_across_methods_in_powers_of_ten": 2.5, "in_ωB97M-V": {"set_by": "the products' parting", "ΔH_kJ_per_mol": 370, "log10_of_the_prefactor_of_exp(−ΔH/RT)_per_s": 19.3}}, "400 °C": {"log10_of_the_rate_per_s": {"ωB97M-V": -9.3, "PBE0-D3(BJ)": -8.5, "r²SCAN-D4": -8.1, "ωB97M(2)": -10.2, "CCSD(T)": -10.1}, "spread_across_methods_in_powers_of_ten": 2.1, "in_ωB97M-V": {"set_by": "the products' parting", "ΔH_kJ_per_mol": 368, "log10_of_the_prefactor_of_exp(−ΔH/RT)_per_s": 19.3}}}, "species": [{"species": "SbCl2(OSiMe3)", "name": "dichloro(trimethylsiloxo)antimony", "formula": "C3H9Cl2OSbSi", "spin": "singlet", "starts_relaxed": {"by the learned potential": 32, "by DFT, until clearly higher": 2}, "in_PBE0-D3(BJ)": {"bonds_to_the_centre": [{"ligand": "Cl", "count": 2, "distances_Å": {"Sb–Cl": 2.358}, "bond_order": 0.82, "relaxed_force_constant_N_per_m": 197, "ligand's_intrinsic_charge_e": -0.39}, {"ligand": "OSiMe3", "count": 1, "distances_Å": {"Sb–O": 1.906}, "bond_order": 0.81, "relaxed_force_constant_N_per_m": 376, "ligand's_intrinsic_charge_e": -0.45}], "angles_degrees": {"Cl–Sb–Cl": [97], "Cl–Sb–O": [98]}, "centre's_charge_e": {"intrinsic": 1.23, "Bader": 1.75}, "dipole_moment_D": 1.97, "highest_filled_level_eV": -8.21, "orbital_gap_eV": 6.69, "zero_point_energy_kJ_per_mol": 308.8, "entropy_at_298_K_J_per_mol_K": 492, "strongest_harmonic_infrared_bands_[cm⁻¹,km/mol]": [[346, 79], [768, 46], [863, 228], [927, 664], [1275, 100]], "atoms_Å": "Sb 0.000 0.000 0.000; Cl 2.080 -0.798 -0.772; Cl -0.902 0.503 -2.114; C -0.683 -3.207 -2.186; Si -0.879 -3.238 -0.334; C 0.513 -4.186 0.464; C -2.533 -3.943 0.152; O -0.859 -1.680 0.272; H -0.702 -4.226 -2.581; H -1.487 -2.643 -2.661; H 0.265 -2.751 -2.478; H 0.420 -4.177 1.552; H 1.479 -3.751 0.201; H 0.511 -5.228 0.135; H -2.661 -3.929 1.236; H -2.627 -4.978 -0.186; H -3.348 -3.368 -0.293"}}, {"species": "SbCl2", "name": "antimony dichloride", "formula": "Cl2Sb", "spin": "doublet", "⟨S²⟩_in_ωB97M-V": 0.754, "starts_relaxed": {"by the learned potential": 8, "by DFT, until clearly higher": 3}, "in_PBE0-D3(BJ)": {"bonds_to_the_centre": [{"ligand": "Cl", "count": 2, "distances_Å": {"Sb–Cl": 2.336}, "bond_order": 0.94, "relaxed_force_constant_N_per_m": 220, "ligand's_intrinsic_charge_e": -0.35}], "angles_degrees": {"Cl–Sb–Cl": [98]}, "centre's_charge_e": {"intrinsic": 0.7, "Bader": 1.08}, "centre's_intrinsic_spin_population": 0.9, "dipole_moment_D": 2.43, "highest_filled_level_eV": -6.36, "orbital_gap_eV": 3.0, "zero_point_energy_kJ_per_mol": 5.2, "entropy_at_298_K_J_per_mol_K": 310, "strongest_harmonic_infrared_bands_[cm⁻¹,km/mol]": [[126, 2], [361, 79], [379, 32]], "atoms_Å": "Sb 0.000 0.000 0.000; Cl 1.176 -1.853 0.801; Cl -2.117 -0.566 0.812"}}, {"species": "OSiMe3", "name": "trimethylsiloxyl radical", "formula": "C3H9OSi", "smiles": "C[Si](C)(C)[O]", "spin": "doublet", "⟨S²⟩_in_ωB97M-V": 0.754}], "run_times": ["search over shapes, conformers and spins, with the learned potential OrbMol-v2, 3 runs (3 to 17 atoms): 16 to 109 s each on 4 vCPUs (AMD EPYC).", "PBE0-D3(BJ) relaxations and vibrations, in the DFT code (17 atoms): 210 s on 8 vCPUs (AMD EPYC).", "single points in four functionals, with PBE0's charges and bond orders, in the DFT code (17 atoms): 189 s on 8 vCPUs (AMD EPYC).", "PBE0-D3(BJ) relaxations and vibrations, in the DFT code, 2 runs (3 to 14 atoms): 65 to 115 s each on 4 vCPUs (AMD EPYC).", "single points in four functionals, with PBE0's charges and bond orders, in the DFT code, 2 runs (3 to 14 atoms): 29 to 90 s each on 4 vCPUs (AMD EPYC).", "PBE0 single points without and with spin–orbit coupling, in the DFT code (17 atoms): 18 s on 8 vCPUs (AMD EPYC).", "CCSD(T) in a triple-zeta basis, and MP2 in a quadruple-zeta one, in the DFT code (17 atoms): 278 s on 32 vCPUs (AMD EPYC).", "PBE0 single points without and with spin–orbit coupling, in the DFT code, 2 runs (3 to 14 atoms): 18 to 49 s each on 4 vCPUs (AMD EPYC).", "CCSD(T) in a triple-zeta basis, and MP2 in a quadruple-zeta one, in the DFT code (3 atoms): 17 s on 8 vCPUs (AMD EPYC).", "CCSD(T) in a triple-zeta basis, and MP2 in a quadruple-zeta one, in the DFT code (14 atoms): 172 s on 16 vCPUs (AMD EPYC).", "PBE0-D3(BJ) single points of the two unrelaxed fragments, in the DFT code (14 atoms): 19 s on 4 vCPUs (AMD EPYC)."]}